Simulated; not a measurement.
{"formula": "Rb2TlFeCl6", "space_group": "R-3m", "property": "relaxed structure and formation energy", "method": {"name": "r²SCAN+U+rVV10 (U = 2.5 eV on Fe)", "program": "our DFT code", "known_error": "On oxides and halides with a U in our tests, it missed measured formation enthalpies by 0.03 eV per atom and volumes by 2% on average. Its competing phases and elements may have used any of our builds. Put on one zero, their energies agreed within 0.13 meV per atom in nine of ten, but about one magnetic run in fifty ended in another state."}, "notes": ["A learned potential took the relaxation's first steps, and DFT finished it. No distortion of lower symmetry was looked for, except any that an order of spins or orbitals brings, so the crystal may be unstable against one.", "The values with spin–orbit coupling rest on a further run, with no atom moved and the spins started along c. All the others leave it out. In our tests on six compounds, our DFT code and VASP differed by 0.01 eV per atom on average in the coupling's effect on the formation energy.", "The hull is built from a list of measured and predicted phases of these elements, in the same method. Most of those were relaxed by a learned potential and then loosely by DFT, which in a few left the potential's cell as it was.", "The energies of the metals with a U, and of O₂, F₂ and Cl₂, each have a shift that is fitted to measured formation enthalpies.", "The formation energy is relative to bcc Rb, hcp Tl, Fe's fitted energy and Cl₂'s fitted energy.", "Our list of phases has no other structure of this formula, so none was compared.", "Its gap is called direct or indirect in the zone of the magnetic cell, which is twice as large as the crystal's primitive cell and folds its bands.", "In our tests on five chlorides and bromides, the gap in r²SCAN with a U was up to 1.5 eV too narrow.", "r²SCAN+U+rVV10 can choose the wrong magnetic order, or give one to a crystal that really has none."], "structure": {"cell": {"a": 7.189, "c": 20.573}, "sites": [["Rb", "6c", 0, 0, 0.2267], ["Tl", "3a", 0, 0, 0], ["Fe", "3b", 0, 0, 0.5], ["Cl", "18h", 0.1569, 0.8431, 0.5672]], "relaxed_in": "r²SCAN+U+rVV10 (U = 2.5 eV on Fe)", "before_relaxation": {"source": "a calculated one from the Open Quantum Materials Database", "space_group": "Fm-3m", "cell": {"a": 10.632}, "sites": [["Rb", "8c", 0.25, 0.25, 0.25], ["Tl", "4a", 0, 0, 0], ["Fe", "4b", 0.5, 0.5, 0.5], ["Cl", "24e", 0.2748, 0, 0]]}}, "values": {"formation_energy_eV_per_atom": -1.565, "energy_above_hull_meV_per_atom": 42, "band_gap_eV": 1.83, "gap_is_direct": true, "least_direct_gap_eV": 1.83, "density_g_per_cm3": 3.48, "volume_Å3_per_atom": 30.69, "magnetic_order": "antiferromagnetic", "kind_of_order_is_decided_in_this_method": true, "net_moment_μB_per_formula_unit": 0.0, "formation_energy_with_spin_orbit_eV_per_atom": -1.548, "band_gap_with_spin_orbit_eV": 1.77, "dimensions_of_bonding": 3, "is_polar": false, "nearest_neighbours_Å": {"Fe–Cl": 2.39, "Tl–Cl": 3.0, "Rb–Cl": 3.42}, "neighbours": {"Rb": "9 Cl (3 at 3.42 and 6 at 3.60 Å)", "Tl": "6 Cl at 3.00 Å [TlCl₆ octahedron, angles 79 to 101°]", "Fe": "6 Cl at 2.39 Å [FeCl₆ octahedron]", "Cl": "1 Fe at 2.39 Å, 1 Tl at 3.00 Å (Fe–Cl–Tl 172°) and 3 Rb (1 at 3.42 and 2 at 3.60 Å)"}, "lowest_mixture_of_other_formulas": [{"formula": "Rb3TlCl6", "space_group": "P2_1/c", "share_of_atoms": 0.5, "formation_energy_eV_per_atom": -1.759, "structure_is_from": "the Materials Project"}, {"formula": "RbFeCl3", "space_group": "C2/c", "share_of_atoms": 0.25, "formation_energy_eV_per_atom": -1.681, "structure_is_from": "the Materials Project"}, {"formula": "TlFeCl3", "space_group": "Pnma", "share_of_atoms": 0.25, "formation_energy_eV_per_atom": -1.23, "structure_is_by_analogy": true}], "energy_above_that_mixture_meV_per_atom": 42}, "notes_on_the_results": {"notes": ["The crystal's relaxation began in space group Fm-3m with 10 atoms in the primitive cell, and didn't keep that symmetry.", "Through its 6 Cl, Tl shares corners with 6 Fe. Through its 6 Cl, Fe shares corners with 6 Tl. That count leaves out Rb.", "Occupations of the d shells' natural orbitals, out of 1 for each spin, with U = 2.5 eV on Fe: Fe, majority 1.00 × 3, 0.99 × 2 and minority 0.36 × 2, 0.07 × 3."]}, "run_times": {"relaxation_and_ground_state": ["The learned potential PET-OMat, first guess at the structure, which DFT may not use (10 atoms): 7 s on 4 vCPUs (Intel Xeon).", "Our DFT code, r²SCAN+U+rVV10 single point, 4 runs (10 atoms, spin-polarised): from 8 s (3×3×3 k-mesh, light settings) to 15 s (3×3×3 k-mesh) on 4 vCPUs (Intel Xeon), summing to 45 s.", "Our DFT code, r²SCAN+U+rVV10 single point, 3 runs (20 atoms, 32 k-points, spin-polarised, light settings): 4 to 8 s each on 16 vCPUs, summing to 20 s.", "Our DFT code, r²SCAN+U+rVV10 relaxation (10 atoms, 3×3×3 k-mesh, spin-polarised, 5 steps): 22 s on 4 vCPUs (Intel Xeon).", "Our DFT code, r²SCAN+U+rVV10 relaxation, 5 runs (spin-polarised): from 7 s (10 atoms, 5×5×5 k-mesh, 2 steps) to 52 s (20 atoms, 81 k-points, 2 steps) on 16 vCPUs, summing to 1.9 min.", "Our DFT code, r²SCAN+U+rVV10 single point (10 atoms, 3×3×3 k-mesh, light settings): 22 s on 4 vCPUs (Intel Xeon).", "Our DFT code, r²SCAN+U+rVV10 single point with band energies, 3 runs (20 atoms, spin-polarised): from 11 s (81 k-points, bands at 21 k-points) to 38 s (81 k-points, bands at 27 k-points) on 16 vCPUs, summing to 68 s.", "Our DFT code, r²SCAN+U+rVV10+SOC single point with band energies (20 atoms, 16 k-points, bands at 8 k-points): 40 s on 16 vCPUs (Intel Xeon).", "Together these used 70 vCPU-minutes."]}}